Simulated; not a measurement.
{"formula": "InHf2(PO4)3", "space_group": "R-3c", "property": "electric field gradients and quadrupole couplings", "method": {"name": "r²SCAN", "program": "dft", "known_error": "In our tests on 74 crystals, 83 quadrupole couplings of various elements lay typically 10% from the measured ones, and within 25% four times in five, though small ones can be far off."}, "notes": ["The gradients are for atoms at rest. Vzz is the tensor's principal value of largest size. A coupling is the size of eQVzz/h, for the isotope's tabulated quadrupole moment Q (Stone, IAEA, INDC(NDS)-0833, 2021). A site's number counts its element's sites in the structure's order.", "Spin–orbit coupling is left out, which can move the gradients at and beside In and Hf. In our tests it moved some heavy elements' by next to nothing, and Bi's in Bi₂Se₃ by over half.", "The remaining notes are on the crystal's structure and ground state.", "The gap in r²SCAN is typically 20 to 30% too narrow, by our tests."], "caution": "Some of these results are doubtful; see the notes after them.", "structure": {"cell": {"a": 8.69, "c": 24.248}, "sites": [["In", "6b", 0, 0, 0], ["Hf", "12c", 0, 0, 0.1508], ["P", "18e", 0.2855, 0, 0.25], ["O", "36f", 0.0262, 0.2, 0.9014], ["O", "36f", 0.0508, 0.2125, 0.2001]], "relaxed_in": "r²SCAN", "starting_structure": "a guess, made by putting other elements into another crystal's structure, and relaxing or resizing it with learned potentials"}, "values": {"sites": {"In": {"Vzz_1e21_V_per_m2": -4.73, "asymmetry": 0.0, "Vzz_axis": "along c", "isotope": "115In", "quadrupole_coupling_size_MHz": 88.4, "highest_NQR_line_MHz": 14.7}, "Hf": {"Vzz_1e21_V_per_m2": -5.35, "asymmetry": 0.0, "isotope": "177Hf", "quadrupole_coupling_size_MHz": 436, "highest_NQR_line_MHz": 93.3}, "P": {"Vzz_1e21_V_per_m2": 0.53, "asymmetry": 0.96}, "O1": {"Vzz_1e21_V_per_m2": 9.41, "asymmetry": 0.15, "isotope": "17O", "quadrupole_coupling_size_MHz": 5.82, "highest_NQR_line_MHz": 1.74}, "O2": {"Vzz_1e21_V_per_m2": 9.32, "asymmetry": 0.06, "isotope": "17O", "quadrupole_coupling_size_MHz": 5.77, "highest_NQR_line_MHz": 1.73}}}, "ground_state": {"method": "r²SCAN", "program": "dft", "energy_above_hull_meV_per_atom": 0, "magnetic_order": "none"}, "notes_on_the_results": {"notes": ["By Löwdin's projections, In's p orbital along the axis of Vzz holds 0.23 electrons, and the two across it 0.13 each on average. These counts move charge from anions to cations, so they compare only between sites with like neighbours, and to about 0.03 electron. In our tests an imbalance of under 0.2 electron followed the gradient poorly.", "Where the asymmetry is near 1, Vzz's sign and axis say little."]}, "run_times": {"this_property": ["r²SCAN single point with electric field gradients (36 atoms, 108 k-points): 12 s on 16 vCPUs (AMD EPYC).", "r²SCAN single point (36 atoms, 108 k-points): 18 s on 16 vCPUs (AMD EPYC).", "Together these used 8.0 vCPU-minutes."]}}